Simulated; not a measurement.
{"formula": "VAu5", "space_group": "Cmmm", "property": "magnetic moments under pressure", "method": {"name": "r²SCAN, from cells of slightly less and more volume with the shape and atoms relaxed, at 0 K", "program": "dft", "known_error": "In our tests of r²SCAN on three strongly magnetic metals, the net moment's fall with pressure was within 12% of the measured one in two of them, but three times too small in YFe₂, and in 29 crystals whose d ln m/d ln V was 1 or more, another meta-GGA found no magnetic order in half, and typically differed by a factor of two in the rest."}, "notes": ["The values leave out spin–orbit coupling.", "The remaining notes are on the crystal's structure and ground state.", "r²SCAN can give a metal moments that are too large, or that the real one lacks, and can choose the wrong order."], "values": {"log_moment_slope_with_log_volume": 0.49, "hydrostatic_bulk_modulus_GPa": 146}, "structure": {"cell": {"a": 4.17, "b": 12.298, "c": 4.03}, "sites": [["V", "2a", 0, 0, 0], ["Au", "2c", 0.5, 0, 0.5], ["Au", "4i", 0, 0.337, 0], ["Au", "4j", 0, 0.1628, 0.5]], "relaxed_in": "r²SCAN", "starting_structure": "a calculated one from the Alexandria database"}, "ground_state": {"method": "r²SCAN", "program": "dft", "energy_above_hull_meV_per_atom": 39, "magnetic_order": "antiferromagnetic"}, "notes_on_the_results": {"notes": ["With 2% less and more volume (steps of 0.02 in ln V), and the shape and atoms relaxed, in the same magnetic order, the pressure changes by +3.09 and −2.75 GPa, which is a bulk modulus of 146 GPa. Each 1% of volume changes a by 0.38%, b by 0.32% and c by 0.30%.", "The integral of the spin density's size, which is 0.52 μB per atom, changes by −1.01% when squeezed and by +0.96% when stretched, so d ln m/d ln V is 0.49."]}, "run_times": {"this_property": ["r²SCAN relaxation in a fixed cell, 9 runs (12 atoms, 420 k-points, spin-polarised): from 54 s (1 step) to 97 s (4 steps) on 16 vCPUs (AMD EPYC), summing to 11 min."]}}